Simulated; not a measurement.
{"formula": "Dy3Co6Sn5", "space_group": "Immm", "property": "altermagnetism and spin splitting", "method": {"name": "r²SCAN", "program": "our DFT code", "known_error": "Its classing of a given order agreed with a second analysis for all 137 antiferromagnets in our tests, so it is as sure as the calculated order and structure."}, "notes": ["The class leaves out the moments of the 4f electrons that are held in the core, and so holds only while those have no order of their own.", "The values leave out spin–orbit coupling.", "The remaining notes are on the crystal's structure and ground state.", "Dy is calculated as trivalent, with its 4f electrons held in the core, so their moment and levels are left out. Its PAW file is pslibrary's, regenerated with an added f projector that was set by agreement with VASP.", "r²SCAN puts the magnetic metals Cr, Fe and Co too low in energy beside many of their compounds, so one that has been made can seem unstable, most of all where that element is among its competing phases.", "The ground state's values with spin–orbit coupling are our DFT code's without it, plus the changes that VASP finds in r²SCAN, since our DFT code can't add it with our PAW files that hold 4f electrons in the core.", "r²SCAN can give a metal moments that are too large, or that the real one lacks, and can choose the wrong order."], "structure": {"cell": {"a": 4.239, "b": 9.764, "c": 12.504}, "sites": [["Dy", "2a", 0, 0, 0], ["Dy", "4i", 0, 0, 0.3181], ["Co", "4h", 0, 0.2061, 0.5], ["Co", "8l", 0, 0.2741, 0.1077], ["Sn", "2d", 0.5, 0, 0.5], ["Sn", "8l", 0, 0.3447, 0.322]], "relaxed_in": "r²SCAN", "starting_structure": "a calculated one from the Materials Project"}, "values": {"is_altermagnet_without_4f_moments": false, "largest_spin_moment_within_a_sphere_without_4f_moments_μB": 1.89, "best_other_order_less_best_altermagnet_meV_per_magnetic_atom": -101}, "ground_state": {"method": "r²SCAN", "program": "our DFT code", "energy_above_hull_meV_per_atom": 55, "magnetic_order_without_4f_moments": "antiferromagnetic"}, "notes_on_the_results": {"notes": ["In the calculated order, spins are parallel out to 4.02 Å, and opposed in all of the Co2–Co2 pairs at 4.17 Å and in none of the Co1–Co1 pairs at 4.24 Å. An element's sites are numbered as they come in the structure. The real crystal's pattern can be another.", "It isn't an altermagnet, since a translation takes one spin's atoms to the other's, which makes the two spins' bands the same at every k-point. Of the orders that were searched, the best altermagnet lies 101 meV per Co higher. That compares the best order of each sort on the structure and k-points of the search's rougher runs, and so leaves out what each gains by relaxing."]}}